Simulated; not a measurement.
{"formula": "V4GaSn", "space_group": "P4/mmm", "property": "altermagnetism and spin splitting", "method": {"name": "r²SCAN", "program": "dft", "known_error": "Its classing of a given order agreed with a second analysis for all 137 antiferromagnets in our tests, so it is as sure as the calculated order and structure."}, "notes": ["In the calculated order, spins are opposed in all of the V1–V2 pairs at 2.62 Å and in all of the V2–V2 pairs at 2.87 Å. An element's sites are numbered as they come in the structure. The real crystal's pattern can be another.", "The values leave out spin–orbit coupling.", "The remaining notes are on the crystal's structure and ground state.", "r²SCAN can give a metal moments that are too large, or that the real one lacks, and can choose the wrong order.", "r²SCAN's large moments on V made several metals' volumes over 5% too large in our tests."], "structure": {"cell": {"a": 3.249, "c": 8.65}, "sites": [["V", "2g", 0, 0, 0.3108], ["V", "2h", 0.5, 0.5, 0.1662], ["Ga", "1a", 0, 0, 0], ["Sn", "1d", 0.5, 0.5, 0.5]], "relaxed_in": "r²SCAN", "starting_structure": "a calculated one from the Open Quantum Materials Database"}, "values": {"is_altermagnet": false, "largest_spin_moment_within_a_sphere_μB": 1.57}, "ground_state": {"method": "r²SCAN", "program": "dft", "energy_above_hull_meV_per_atom": 34, "magnetic_order": "antiferromagnetic"}, "notes_on_the_results": {"notes": ["It isn't an altermagnet, since an inversion takes one spin's atoms to the other's, which makes the two spins' bands the same at every k-point. None of the orders that were searched is one."]}}